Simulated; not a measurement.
{"fragment": "AlI3", "formula": "AlI3", "covered_by": "I*, 3 in the cell, or 3.3 a nm²", "face": "CoAl(110)", "about": "Part of a network of reactions for the thermal atomic layer deposition of CoAl on itself. The slab was cut from the crystal at rev-vdW-DF2's lattice (a = 2.839 Å), and is 6.2 Å thick, with its lowest 50% of atoms held and Al and Co outermost. It's the face that NiAl and RhAl have lowest in rev-vdW-DF2, and its surface energy is 5% above that of CoAl's own lowest, (210), at the middle of the film's range of chemical potentials. In rev-vdW-DF2's tests of this slab with Cl, CO and an adatom, a finer k-mesh than the energies' moved an energy of adsorption by up to 0.02 eV (0.8%), a wider cell (where the site was the same) by 0.006 eV (0.3%), and more held layers by 0.04 eV (1.9%), where the percentages are of those energies' mean size. The clean slab has no moment in rev-vdW-DF2, but r²SCAN+rVV10 has a magnetic state that is 41 meV an atom lower, which isn't used.", "method": "Plane-wave PAW DFT in our DFT code. rev-vdW-DF2 made the structures and vibrations, from starts that learned potentials proposed, and r²SCAN+rVV10, optB88-vdW and RPBE are single points on those structures. optB88-vdW is close kin to rev-vdW-DF2, so their agreement shows little. RPBE has no dispersion, so it binds large fragments too weakly, to the slab and to each other. A star marks what is adsorbed. Energies are electronic, with no zero-point energy unless they say so. PET-MAD ran with D3 dispersion. The slab is Al32Co32, with its lowest 32 atoms held, in a cell of 0.91 nm² by 22.5 Å, with a dipole correction. Its k-mesh is 2×2 shifted for structures and 3×3 shifted for energies, which are extrapolated from a Gaussian smearing of 0.2 eV. Each energy had a search for lower electronic states. rev-vdW-DF2's also tested for a magnet, and the other methods have spin only where it found one. In a bond or a structure the slab's atoms are marked (s) and the layer's (l), and z is from the slab's highest atom under the layer alone. Atoms count as bonded within 1.22 times the sum of their covalent radii plus 0.1 Å, and hollows of different stacking aren't told apart. Wavenumbers are with the slab held still, so by the reduced mass the stretch of a bond to one of its atoms is too low, by up to about half where that atom is much the lighter. The layer is held still too, so the stretch of a heavy atom's bond to one of its light atoms can be several times too low. The layer's copies are spectators, and whatever the equation names is added to them. Every structure has that same count, which stay whole on the slab but are arranged anew, and its energy is taken against the layer alone, as its own search arranged it, which needn't be the lowest way. What is added can squeeze the spectators into the rest of a small cell, which can cost more than on a wide face at this coverage. Only a metal atom that is added, bare or in a complex, may bond to spectators, and not if one of its ligands is their like. Any other bond to one counts as another species, and so as another step. Whether such a layer would form, or last at a process's temperature, isn't tested here.", "the_layer_alone_in_rev-vdW-DF2": {"copies_by_their_bonds": {"I to 2 Al and 2 Co": 3}}, "known_errors": ["Against 9 binding energies of H, O and small molecules on Ru, Rh and Ir, derived from measurements, the mean absolute error was 0.33 eV (29% of the mean size) in rev-vdW-DF2, 0.49 (43%) in r²SCAN+rVV10, 0.33 (29%) in optB88-vdW and 0.29 (25%) in RPBE. In rev-vdW-DF2, all of them were too strong. RPBE's error is mostly that of NH₃ and two alkanes, which it binds too weakly or not at all. In rev-vdW-DF2, 7 differences between them of over 0.2 eV (0.61 on average) were 25% off, and 100% had the right sign. So rev-vdW-DF2 missed our pass mark (0.2 eV and 25%, with differences under 50% off and 85% right in sign). Trends between faces are barely tested. No measured case had a halogen, a precursor or a large ligand, or was on Mo or a compound.", "In all 26 whole reactions that were checked against tabulated enthalpies (of metal halides, carbonyls and RuO₄), all four methods put the way from the gaseous precursor to the film too far uphill, by a mean 1.6 to 1.9 eV a molecule (47% to 57% of the mean size). Their spread doesn't show this error, and how it's shared among the steps is unknown.", "That check is of clean faces. Among spectators only two values were checked, water's binding among O on Ru and CO's barrier to burning among O on Rh (with 0.44 of a layer, against the measured 0.5), and the mean absolute error was 0.18 eV (20% of the mean size) in rev-vdW-DF2, 0.33 (37%) in r²SCAN+rVV10, 0.18 (21%) in optB88-vdW and 0.27 (30%) in RPBE. These are too few for a pass.", "A lower arrangement may exist. A fragment that is no step's reactant has seldom had such a start.", "Of 161 random states and tops on covered faces, a search twice as long from another seed found one lower by over 0.1 eV for 29 (18%), by 1.12 eV at most, and only a higher one for 25. It found one for 1 of the 2 that had none.", "In 14 random cases with no spin in the narrower cells, VASP's r²SCAN+rVV10 gave the saddles' heights over their two ends within 0.008 eV of this program's on average (1.0% of their mean size), and 0.04 eV at worst."], "search": "The learned potential PET-MAD relaxed 56 starts, and then 48 changes to the lowest. The starts brought the free molecule down onto the layer or into a hole in it, or took its poses from the clean face, so a lower form may lie behind a barrier. Some were set aside, as it bonded to a spectator (18 starts). Another learned potential relaxed the lowest again. DFT relaxed 5 of the proposed structures.", "reaction": "AlI3(g) → AlI3*", "its_energy_eV": {"covered": {"rev-vdW-DF2": -2.72, "r²SCAN+rVV10": -2.93, "optB88-vdW": -2.68, "RPBE": -0.91, "range": "2.02 eV, 87% of their mean size (0.25 eV without RPBE)", "signs": "agree"}, "clean": {"rev-vdW-DF2": -3.56, "r²SCAN+rVV10": -3.9, "optB88-vdW": -3.36, "RPBE": -2.09}}, "rise_from_the_clean_face_eV": {"rev-vdW-DF2": 0.83, "r²SCAN+rVV10": 0.97, "optB88-vdW": 0.68, "RPBE": 1.18, "range": "0.50 eV, 55% of their mean size (0.29 eV without RPBE)", "signs": "agree"}, "entrance": "PET-MAD pressed the molecule through the layer onto the slab and lifted it off in several ways, and DFT relaxed only the highest point of the lowest one or two, with the height of its centre held and springs that keep its bonds from stretching far, which can raise it. A point whose layer then moved by over 0.8 Å is passed over, so the easiest way in may be lower. It lay 4.4 Å from the slab, and at -0.59 eV against the free molecule in rev-vdW-DF2. So no clear barrier over the gas was seen, but the potential may hide one further in.", "in_rev-vdW-DF2": {"bonded": "Al to 2 Al and 1 Co; I to 1 Co; I to 2 Al and 1 Co", "bonded_on_the_clean_face": "Al to 2 Al and 2 Co; I to 2 Al and 2 Co (×2)", "bonds_to_the_slab_Å": {"Al1–Co(s)": [2.27], "Al1–Al(s)": [3.03, 3.13], "I2–Co(s)": [2.63], "I3–Co(s)": [2.62], "I3–Al(s)": [3.0, 3.22]}, "own_bonds_Å": {"Al1–I2": 2.77, "Al1–I3": 3.0, "Al1–I4": 2.54}, "bader_charge_e": 0.08, "bader_charges_e": {"Al1": 1.72, "I2": -0.48, "I3": -0.46, "I4": -0.69}, "work_function_eV": {"the_layer_alone": 4.6, "with_it": 5.06}, "wavenumbers_cm-1": "28 39 41 56 63 70 95 97 103 145 203 390", "to_the_nearest_spectators_Å": ["I3–I(l) 3.81", "I3–I(l) 4.03", "I4–I(l) 4.13"], "structure_Å": "Al1 0.00 0.00 2.06; I2 -1.44 -2.31 2.55; I3 -2.18 2.03 2.38; I4 1.07 0.44 4.32; Al(s) -0.44 2.27 -0.06; Al(s) -2.12 -0.02 -0.11; Co(s) 0.35 -0.03 -0.18; Co(s) -1.32 -2.36 -0.07; Co(s) -2.91 2.32 -0.12; I(l) -5.27 -0.20 2.30; I(l) -0.62 5.74 2.07; I(l) 2.81 3.44 2.09"}, "doubts": ["Some of these results are doubtful; see the notes after them."], "notes_on_the_results": {"doubts": ["On PET-MAD 92 of 112 starts of AlI3* on the clean face broke up, so it may split as it lands. Its state is only the lowest that stayed whole.", "In AlI3* on the clean face one Al–I bond is 3.16 Å, against another's 2.51, so that ligand has nearly left.", "In AlI3* on the clean face one Al–I bond is 3.16 Å, against another's 2.51, so that ligand has nearly left."]}, "run_times": ["a search for a fragment's layers with the learned potential PET-MAD (74 atoms): 1,195 s on 16 vCPUs (AMD EPYC).", "anneals by molecular dynamics, and relaxations with a learned potential, and not DFT (67 atoms): 94 s on one shared H100.", "relaxations with a learned potential, and not DFT, 2 runs (67 to 71 atoms): 1 s each on one shared H100.", "rev-vdW-DF2 relaxation of a slab in our DFT code, 8 runs (67 to 71 atoms): 28 to 93 s each on 16 vCPUs (AMD EPYC, Intel Xeon).", "rev-vdW-DF2 single point on a slab in our DFT code, with a search for lower electronic states, 7 runs (67 to 71 atoms): 28 to 1,301 s each on 16 vCPUs (AMD EPYC, Intel Xeon).", "a search for a fragment's poses with the learned potential PET-MAD (68 atoms): 641 s on 16 vCPUs (AMD EPYC).", "a search for a fragment's poses among spectators with the learned potential PET-MAD (71 atoms): 453 s on 16 vCPUs (AMD EPYC).", "r²SCAN+rVV10 single point on a slab in our DFT code, with a search for lower electronic states, 4 runs (67 to 71 atoms): 71 to 132 s each on 16 vCPUs (AMD EPYC, Intel Xeon).", "optB88-vdW single point on a slab in our DFT code, with a search for lower electronic states, 4 runs (67 to 71 atoms): 25 to 43 s each on 16 vCPUs (AMD EPYC).", "RPBE single point on a slab in our DFT code, with a search for lower electronic states, 4 runs (67 to 71 atoms): 31 to 217 s each on 16 vCPUs (AMD EPYC, Intel Xeon).", "rev-vdW-DF2 force constants of an adsorbate by finite differences in our DFT code (71 atoms): 272 s on 16 vCPUs (AMD EPYC).", "rev-vdW-DF2 relaxation with a molecule's height held in our DFT code, with the learned potential PET-MAD choosing the steps, 2 runs (71 atoms): 71 to 191 s each on 16 vCPUs (Intel Xeon)."]}